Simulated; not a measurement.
{"formula": "Zn0.875Cu0.125O", "space_group": "P6_3mc", "property": "random alloy", "of": {"alloy": "Zn1-xCuxO", "x": 0.125}, "method": {"name": "r²SCAN on a special quasirandom cell of 64 atoms, at 0 K and without the entropy of mixing; the gap is HSE06's without spin–orbit coupling, from that cell's highest filled level to its lowest empty one", "program": "The DFT code, and icet 4.0 for the arrangement", "known_error": "In our tests on nine magnetic oxides of copper, HSE06's gap was always wider than the measured one, by 1.4 eV on average."}, "notes": ["The gap is that of one small arrangement, whose outermost levels may lie on a few atoms, so it can differ in a larger cell.", "The cell's spins were started in the ferromagnetic order that was found for CuO. No other start was tried, so a lower state may exist, and a real alloy's spins may be disordered. The mixing energy is taken from each end member's own lowest state, which for ZnO has no moments.", "Without a U, r²SCAN's gap in a compound with moments on an open d shell can be several times too narrow, or missing.", "HSE06 can hold up the moments of an open d shell, and open a false gap in a compound that is really a metal, or make a real gap far too wide.", "r²SCAN can choose the wrong magnetic order for an end member, or give one to a crystal that really has none.", "The cell holds only 4 Cu atoms, so it is a rough stand-in for a random alloy.", "The distances are means over each shared site's 4 nearest atoms.", "The formation energy is relative to fcc Cu, hcp Zn and O₂ molecules.", "Our list of phases has no other structure of this formula, so none was compared."], "structure": {"cell": {"a": 3.227, "c": 5.221}, "sites": [[{"Zn": 0.875, "Cu": 0.125}, "2b", "1/3", "2/3", 0], ["O", "2b", "1/3", "2/3", 0.3794]], "relaxed_in": "r²SCAN", "starting_structure": "one between the relaxed ZnO and CuO, both begun in the structure of ZnO, which is a measured one from the Crystallography Open Database"}, "values": {"band_gap_eV": 2.43, "mixing_energy_meV_per_atom": 20.3, "interaction_parameter_eV_per_shared_site": 0.371, "formation_energy_eV_per_atom": -1.478, "net_spin_moment_μB_per_atom": 0.06, "mean_sizes_of_spin_moments_in_atomic_spheres_μB": {"Cu": 0.64}, "density_g_per_cm3": 5.73, "volume_Å3_per_atom": 11.77, "volume_above_vegards_law_percent": 0.3, "mean_nearest_neighbour_distances_Å": {"Zn–O": 1.97, "Cu–O": 1.97}}, "ground_state": {"method": "r²SCAN", "program": "dft", "energy_above_hull_meV_per_atom": 50}, "notes_on_the_results": {"notes": ["Among measured and predicted phases the hull is of ZnO (P6_3mc) and CuO (C2/c), and lies 30 meV per atom below the end members in this structure, from which the mixing energy is taken.", "The structure is the supercell's average, in ZnO's symmetry, and the atoms lie up to 0.14 Å from its sites. A learned potential took the relaxation's first steps, and DFT finished it."]}, "run_times": {"this_property": ["r²SCAN single point, 18 runs: from 3 s (4 atoms, 600 k-points, light settings) to 11 s (8 atoms, 300 k-points, spin-polarised, light settings) on 4 vCPUs, summing to 1.9 min.", "r²SCAN single point, 4 runs (spin-polarised): from 11 s (16 atoms, 216 k-points, light settings) to 22 s (8 atoms, 3,087 k-points) on 16 vCPUs (AMD EPYC), summing to 67 s.", "r²SCAN single point (64 atoms, 6×6×6 k-mesh, spin-polarised): 8.2 min on 32 vCPUs (AMD EPYC).", "r²SCAN relaxation, 4 runs (4 atoms): from 5 s (245 k-points, 4 steps) to 7 s (1,008 k-points, spin-polarised, 5 steps) on 4 vCPUs, summing to 23 s.", "r²SCAN relaxation, 5 runs (spin-polarised): from 11 s (8 atoms, 576 k-points, 5 steps) to 5.0 min (64 atoms, 4×4×4 k-mesh, 3 steps) on 16 vCPUs (AMD EPYC), summing to 6.5 min.", "r²SCAN single point with band energies, 3 runs (4 atoms): from 4 s (245 k-points, bands at 3 k-points) to 20 s (6,174 k-points, bands at 3 k-points, spin-polarised) on 4 vCPUs, summing to 30 s.", "r²SCAN single point with band energies (4 atoms, 6,174 k-points, bands at 348 k-points, spin-polarised): 13 s on 16 vCPUs (AMD EPYC).", "r²SCAN single point with band energies, 3 runs (64 atoms, 6×6×6 k-mesh, spin-polarised): from 7.3 min (bands at 15 k-points) to 9.1 min (bands at 125 k-points) on 32 vCPUs (AMD EPYC), summing to 25 min.", "The learned potential PET-MAD, first guess at the structure, which DFT may not use (4 atoms): 12 s on 4 vCPUs (AMD EPYC).", "The learned potential PET-OMat, relaxations of the shaken end members, with the choice of their supercell (64 atoms): 16 s on 4 vCPUs (Intel Xeon).", "icet and the learned potential PET-OMat, search for a special quasirandom structure, and its relaxation to start DFT from (64 atoms): 24 s on 4 vCPUs (Intel Xeon).", "r²SCAN relaxation, unconverged, 2 runs (64 atoms, 4×4×4 k-mesh, spin-polarised, 6 steps): 10 to 15 min each on 16 vCPUs (AMD EPYC).", "HSE06 single point with band energies (64 atoms, 8 k-points, bands at 3 k-points, spin-polarised): 4.3 min on 32 vCPUs (AMD EPYC).", "Together these used 29 vCPU-hours.", "Its runs, timed or not, include those on its pure end members."]}}